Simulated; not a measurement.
{"formula": "Y12Ni5Al", "space_group": "Immm", "property": "optical response and colour of a metal", "method": {"name": "r²SCAN", "program": "dft", "known_error": "In our tests on 21 metals, its reflectance near 633 nm missed the measured one by 4 percentage points in the median, but by 19 to 28 in copper, TiN and AuAl₂, and in an earlier test by 38 in VN."}, "notes": ["The spectrum is that of independent particles, without local fields or spin–orbit coupling. The free electrons' damping isn't calculated, but taken as 0.1 eV. The transitions between bands are smeared by 0.1 eV, and their lifetimes, which would smooth peaks and dips, are left out.", "A reflectance is a flat surface's at normal incidence, and the colour is that of its mirror reflection in daylight. They and ε are means over polarisations. The film is free-standing and has that mean ε, and the sunlight is AM1.5G. The sphere is far smaller than the wavelength, and a value for a range is a mean over photon energy.", "The lowest plasmon is taken as the first energy at which ε₁ rises through zero with an ε₂ under 2, or under 5 if that zero is sharp. The strongest peak of energy loss can lie far higher. Over 8 eV ε₁ often grazes zero, so the plasmon can be many eV wide, and another zero could have counted. Its energy hasn't been tested against measurement."], "values": {"unscreened_plasma_energy_of_free_electrons_eV": 1.71, "polarisation_of_plasmon_and_onset": "none, as they are those of the mean ε", "lowest_plasmon_eV": 12.42, "interband_onset_eV": null, "reflectance_percent": {"450 nm": 51, "550 nm": 54, "633 nm": 54, "650 nm": 55}, "permittivity_at_633_nm": {"ε1": -2.7, "ε2": 17}, "interband_ε2": {"0.5 eV": 59, "0.75 eV": 46, "1 eV": 40, "1.25 eV": 31, "1.5 eV": 25, "2 eV": 17, "3 eV": 12, "5 eV": 5.5}, "plasmonic_quality_−ε1/ε2_at_633_nm": 0.16, "colour_CIELAB": {"L*": 78, "a*": 0, "b*": 2, "C*": 2}, "sunlight_absorbed_by_an_opaque_piece_percent": 43, "daylight_through_a_10_nm_film_percent": 28, "width_of_hyperbolic_range_eV": 0.0, "absorption_of_a_small_sphere_in_water_um2_per_um3": {"400 to 700 nm": 18, "700 to 1350 nm": 5.2}, "mean_interband_ε2_from_800_to_2500_nm": 39}, "structure": {"cell": {"a": 9.364, "b": 9.608, "c": 9.852}, "sites": [["Y", "8l", 0, 0.1902, 0.2118], ["Y", "8m", 0.3042, 0, 0.3249], ["Y", "8n", 0.2974, 0.183, 0], ["Ni", "2a", 0, 0, 0], ["Ni", "4g", 0, 0.3649, 0], ["Ni", "4j", 0.5, 0, 0.1236], ["Al", "2c", 0.5, 0.5, 0]], "relaxed_in": "r²SCAN", "starting_structure": "a calculated one from the Alexandria database"}, "ground_state": {"method": "r²SCAN", "program": "dft", "energy_above_hull_meV_per_atom": 0, "magnetic_order": "none"}, "notes_on_the_results": {"notes": ["The free electrons' plasma energy is 1.71 eV (1.7 along a, 1.7 along b and 1.8 along c). The mean ε₁ first rises through zero at 0.35 eV, but with an ε₂ of 76 that is too damped to count as a plasmon. The lowest zero that is sharp, or has little loss, is the plasmon at 12.42 eV.", "The mean ε₂ of the transitions between bands is already over 1 at 0.3 eV, the lowest energy that is looked at, so no onset is given. A clear window, in which it stays under 1 just above the plasmon, is looked for only where the plasmon lies under 5 eV.", "At 633 nm, by axis, ε is −1.1 + 15i along a, −0.01 + 17i along b and −7.0 + 20i along c. Depending on the polarisation, it reflects 50% along a, 51% along b and 61% along c, a contrast of 11 points.", "The absorption of a small sphere of it in water has no strong, clear peak between 0.5 and 5 eV, but rises to 94 μm² per μm³ by 5 eV. The sphere's plasmon needs ε₁ near −3.5 and a small ε₂.", "From 0.89 eV to 1.29 eV, ε₁ is negative for one polarisation and positive for another, and that is the widest of several such stretches. But to count as hyperbolic it has to be larger in size than ε₂ in both, and no such range is 0.05 eV wide. Within that stretch it comes nearest at 1.14 eV, where ε is 8.2 + 35i along a, −8.3 + 37i along b and −5.4 + 36i along c."]}, "run_times": {"this_property": ["r²SCAN single point with independent-particle optics (18 atoms, 192 k-points, 322 bands, k·p interpolation between the k-points): 1.9 min on 16 vCPUs (AMD EPYC)."]}}